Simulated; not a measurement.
{"formula": "Mo2C", "space_group": "Pbcn", "property": "Bader charges", "method": {"name": "r²SCAN, with Bader's analysis of the density", "program": "our DFT code", "known_error": "In our tests on over 100 crystals, our DFT code's and VASP's mean charges of an element differed by 0.01 e in the median, and by about 0.3 e at most, in perchlorates, where our DFT code's match a calculation with all the electrons."}, "notes": ["A Bader charge is not an oxidation state: in a salt it's usually smaller, and in an alloy it also counts how the atoms share the space.", "Our own script averages the atoms' charges, and gives any maximum of the density on a bond between two like atoms of a non-metal or metalloid to those atoms.", "Electrons between the atoms, as in an electride, count as an atom's unless the density has a maximum there."], "values": {"mean_charges_e": {"Mo": 0.79, "C": -1.58}, "mean_basin_volumes_Å3": {"Mo": 14.0, "C": 9.2}}, "structure": {"cell": {"a": 4.722, "b": 6.056, "c": 5.209}, "sites": [["Mo", "8d", 0.2455, 0.1223, 0.0794], ["C", "4c", 0, 0.3776, 0.25]], "relaxed_in": "r²SCAN", "starting_structure": "a calculated one from the Materials Project"}, "ground_state": {"method": "r²SCAN", "program": "our DFT code", "energy_above_hull_meV_per_atom": 0, "magnetic_order": "none"}, "run_times": {"this_property": ["Our DFT code, r²SCAN single point with Bader charges (12 atoms, 588 k-points): 41 s on 4 vCPUs (Intel Xeon)."]}}